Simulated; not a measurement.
{"formula": "ScMgNiIr", "space_group": "F-43m", "property": "orbital make-up of the electronic states", "method": {"name": "r²SCAN, with Löwdin's projections of the states", "program": "our DFT code", "known_error": "In our tests on 61 crystals, our DFT code and VASP agreed within 0.05 eV on a centre and 1 point on a share nine times in ten, but another choice of orbitals often changes a share by 10 to 60% of itself, and typically moves a centre by 0.1 eV, or by 0.3 for an early metal's d and 0.7 for a metal's p."}, "notes": ["Our DFT code projects the states on free atoms' orbitals, made orthogonal by Löwdin's method, and our own script averages over energy, so counts and shares are approximate.", "A shell's centre is the mean energy of the middle 80% of its filled states, over all its element's atoms, and its marks are the means around their 10% and 90% points. Its count includes its share of the bonds, so a formally empty shell has one too.", "Energies are from the Fermi level, and states are counted down to −12 eV, or −17 for Sc 3d. A shell may have gaps between its marks, so its centre is a mean and needn't be a level. Weight in a distant band can pull a mark far out, and the centre too.", "Densities of states are of both spins, and are converged to about 5%, except beside narrow peaks and in dips. Those at the Fermi level are averaged over about 0.1 eV, so beside a steep edge they take in its tail.", "The d shell of Sc is wide enough to take in part of the neighbours' states, so its weight in the filled states and at the Fermi level can be too high.", "These states are calculated without spin–orbit coupling, which would split Ir 5d."], "caution": "Some of these results are doubtful; see the notes after them.", "values": {"filled_shells": {"Sc 3d": {"electrons_per_atom": 2.0, "centre_eV": -2.54, "lower_mark_eV": -4.3, "upper_mark_eV": -0.6}, "Ni 3d": {"electrons_per_atom": 8.9, "centre_eV": -1.86, "lower_mark_eV": -3.1, "upper_mark_eV": -1.1}, "Ir 5d": {"electrons_per_atom": 8.4, "centre_eV": -2.64, "lower_mark_eV": -3.9, "upper_mark_eV": -1.4}}, "states_at_the_fermi_level_per_eV_per_atom": 0.3, "mean_states_per_eV_per_atom_in_ranges_from_the_fermi_level": {"−1.5 to 0 eV": 0.8, "−0.3 to 0 eV": 0.3, "0 to 0.3 eV": 0.3, "0 to 1.5 eV": 0.49}, "shares_at_the_fermi_level_percent": {"Sc 3d": 26, "Ni 3d": 19, "Ir 5d": 15, "the rest": 41}, "states_at_the_fermi_level_per_eV_per_atom_of_its_element": {"Sc 3d": 0.31, "Ni 3d": 0.22, "Ir 5d": 0.18}}, "structure": {"cell": {"a": 6.249}, "sites": [["Sc", "4a", 0, 0, 0], ["Mg", "4b", 0.5, 0.5, 0.5], ["Ni", "4c", 0.25, 0.25, 0.25], ["Ir", "4d", 0.75, 0.75, 0.75]], "relaxed_in": "r²SCAN", "starting_structure": "a calculated one from the Alexandria database"}, "ground_state": {"method": "r²SCAN", "program": "our DFT code", "energy_above_hull_meV_per_atom": 67, "magnetic_order": "ferromagnetic", "kind_of_order_is_decided_in_this_method": false}, "notes_on_the_results": {"notes": ["Within 1.5 eV of the Fermi level the density of states, per eV and atom and averaged over about 0.1 eV, is highest (2.50) at the lower end of that range. Within 1.5 eV of the Fermi level it is lowest (0.27) at +0.10 eV.", "The rest of the states lies in shells that aren't named, such as most elements' outer s, or in no orbital, as between the atoms. At the Fermi level it is so large that the named shells are a poor description. Most metals' empty p shells aren't projected on, so their neighbours' counts and shares take in part of that weight.", "The remaining notes are on the crystal's structure and ground state.", "The magnetic order is undecided, since the lowest states are too close to rank with confidence. DFT often gives a metal weak moments that the real one lacks, so this one's may not be real."]}, "run_times": {"this_property": ["Our DFT code, r²SCAN single point with density of states (4 atoms, 10×10×10 k-mesh, 18×18×18 k-mesh for the density of states, spin-polarised): 83 s on 4 vCPUs (Intel Xeon)."]}}